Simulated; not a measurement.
{"formula": "C15H9F5N2O", "space_group": "P-1", "property": "Bader charges", "method": {"name": "r²SCAN+rVV10, with Bader's analysis of the density", "program": "our DFT code", "known_error": "In our tests on over 100 crystals, our DFT code's and VASP's mean charges of an element differed by 0.01 e in the median, and by about 0.3 e at most, in perchlorates, where our DFT code's match a calculation with all the electrons."}, "notes": ["Sites are numbered by element in the order of the structure's list, and are given only where an element's atoms differ by 0.05 e or more.", "A Bader charge is not an oxidation state: in a salt it's usually smaller, and in an alloy it also counts how the atoms share the space.", "Our own script averages the atoms' charges, and gives any maximum of the density on a bond between two like atoms of a non-metal or metalloid to those atoms.", "The remaining notes are on the crystal's structure and ground state.", "In a crystal of molecules, the gap in r²SCAN+rVV10 was typically 35 to 45% narrower than by G₀W₀ in our tests."], "structure": {"cell": {"a": 6.752, "b": 8.872, "c": 10.58, "alpha": 99.31, "beta": 90.76, "gamma": 97.96}, "sites": [["C", "2i", 0.0104, 0.302, 0.4675], ["C", "2i", 0.0373, 0.5651, 0.1978], ["C", "2i", 0.0649, 0.7334, 0.9292], ["C", "2i", 0.0815, 0.9776, 0.6989], ["C", "2i", 0.1008, 0.0577, 0.369], ["C", "2i", 0.1191, 0.3127, 0.1345], ["C", "2i", 0.1478, 0.479, 0.865], ["C", "2i", 0.1504, 0.1976, 0.4525], ["C", "2i", 0.1704, 0.7306, 0.5993], ["C", "2i", 0.1761, 0.4621, 0.2023], ["C", "2i", 0.2008, 0.6294, 0.9278], ["C", "2i", 0.2174, 0.8712, 0.6834], ["C", "2i", 0.3387, 0.2313, 0.5239], ["C", "2i", 0.3667, 0.4981, 0.2727], ["C", "2i", 0.4614, 0.0393, 0.8236], ["H", "2i", 0.0477, 0.4084, 0.5345], ["H", "2i", 0.1173, 0.0868, 0.7622], ["H", "2i", 0.2056, 0.9746, 0.3582], ["H", "2i", 0.2779, 0.6496, 0.5881], ["H", "2i", 0.3602, 0.0617, 0.902], ["H", "2i", 0.3912, 0.9681, 0.1379], ["H", "2i", 0.4398, 0.1441, 0.5125], ["H", "2i", 0.4582, 0.4052, 0.2686], ["H", "2i", 0.4717, 0.1322, 0.7664], ["O", "2i", 0.3977, 0.8928, 0.7455], ["N", "2i", 0.3907, 0.3613, 0.5996], ["N", "2i", 0.4255, 0.6318, 0.3401], ["F", "2i", 0.0814, 0.7128, 0.2504], ["F", "2i", 0.111, 0.8766, 0.9931], ["F", "2i", 0.2455, 0.2092, 0.1288], ["F", "2i", 0.2709, 0.3752, 0.8716], ["F", "2i", 0.3767, 0.6715, 0.9902]], "relaxed_in": "r²SCAN+rVV10", "starting_structure": "a measured one from the Crystallography Open Database"}, "values": {"mean_charges_e": {"C": 0.36, "H": 0.07, "O": -1.16, "N": -0.81, "F": -0.67}, "charges_of_unlike_sites_e": {"C1": -0.02, "C2": 0.62, "C3": 0.64, "C4": -0.02, "C5": -0.02, "C6": 0.61, "C7": 0.64, "C8": 0.01, "C9": -0.02, "C10": 0.08, "C11": 0.64, "C12": 0.51, "C13": 0.66, "C14": 0.71, "C15": 0.43}, "mean_basin_volumes_Å3": {"C": 9.0, "H": 6.3, "O": 14.4, "N": 14.6, "F": 14.9}}, "ground_state": {"method": "r²SCAN+rVV10", "program": "our DFT code", "energy_above_hull_meV_per_atom": 407, "magnetic_order": "none"}, "notes_on_the_results": {"notes": ["The remaining notes are on the crystal's structure and ground state.", "Its volume ends 7% smaller than in the measured structure from which it began. The calculation leaves out thermal and zero-point expansion."]}, "run_times": {"this_property": ["Our DFT code, r²SCAN+rVV10 single point with Bader charges (64 atoms, 72 k-points): 36 s on 16 vCPUs (AMD EPYC)."]}}